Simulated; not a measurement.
{"formula": "Y3Cu2Zn7", "space_group": "R-3m", "property": "optical response and colour of a metal", "method": {"name": "r²SCAN", "program": "dft", "known_error": "In our tests on 21 metals, its reflectance near 633 nm missed the measured one by 4 percentage points in the median, but by 19 to 28 in copper, TiN and AuAl₂, and in an earlier test by 38 in VN."}, "notes": ["The spectrum is that of independent particles, without local fields or spin–orbit coupling. The free electrons' damping isn't calculated, but taken as 0.1 eV. The transitions between bands are smeared by 0.1 eV, and their lifetimes, which would smooth peaks and dips, are left out.", "A reflectance is a flat surface's at normal incidence, and the colour is that of its mirror reflection in daylight. They and ε are means over polarisations. The film is free-standing and has that mean ε, and the sunlight is AM1.5G. The sphere is far smaller than the wavelength, and a value for a range is a mean over photon energy. The dip is the lowest clear local minimum from 390 to 750 nm, and its place is only rough.", "The lowest plasmon is taken as the first energy at which ε₁ rises through zero with an ε₂ under 2, or under 5 if that zero is sharp. The strongest peak of energy loss can lie far higher. Over 8 eV ε₁ often grazes zero, so the plasmon can be many eV wide, and another zero could have counted. Its energy hasn't been tested against measurement."], "structure": {"cell": {"a": 5.316, "c": 25.425}, "sites": [["Y", "3a", 0, 0, 0], ["Y", "6c", 0, 0, 0.1408], ["Cu", "6c", 0, 0, 0.3343], ["Zn", "3b", 0, 0, 0.5], ["Zn", "18h", 0.1647, 0.8353, 0.2539]], "relaxed_in": "r²SCAN", "starting_structure": "a calculated one from the Alexandria database"}, "values": {"unscreened_plasma_energy_of_free_electrons_eV": 4.6, "least_unscreened_plasma_energy_over_polarisations_eV": 4.08, "polarisation_of_plasmon_and_onset": "across c", "lowest_plasmon_eV": 13.26, "interband_onset_eV": null, "reflectance_percent": {"450 nm": 32, "550 nm": 57, "633 nm": 70, "650 nm": 71}, "permittivity_at_633_nm": {"ε1": -10, "ε2": 8.9}, "dip_in_reflectance": {"wavelength_nm": 430, "reflectance_percent": 31}, "interband_ε2": {"0.5 eV": 124, "0.75 eV": 66, "1 eV": 36, "1.25 eV": 23, "1.5 eV": 15, "2 eV": 8.3, "3 eV": 8.3, "5 eV": 8.0}, "plasmonic_quality_−ε1/ε2_at_633_nm": 1.1, "colour_CIELAB": {"L*": 80, "a*": 3, "b*": 26, "C*": 26}, "sunlight_absorbed_by_an_opaque_piece_percent": 32, "daylight_through_a_10_nm_film_percent": 47, "width_of_hyperbolic_range_eV": 0.0, "absorption_of_a_small_sphere_in_water_um2_per_um3": {"400 to 700 nm": 27, "700 to 1350 nm": 3.8}, "mean_interband_ε2_from_800_to_2500_nm": 47}, "ground_state": {"method": "r²SCAN", "program": "dft", "energy_above_hull_meV_per_atom": 53, "magnetic_order": "none"}, "notes_on_the_results": {"notes": ["The free electrons' plasma energy is 4.60 eV (4.8 across c and 4.1 along c). The plasmon is given for light polarised across c, where the crystal conducts best. That polarisation's ε₁ first rises through zero at 2.62 eV, but with an ε₂ of 6.6 that is too damped to count as a plasmon. The lowest zero that is sharp, or has little loss, is the plasmon at 13.26 eV.", "Up to 8 eV, the mean ε₂ of the transitions between bands has a local peak of 12 at 3.5 eV. For light polarised across c, the ε₂ of the transitions between bands is already over 1 at 0.3 eV, the lowest energy that is looked at, so no onset is given. A clear window, in which it stays under 1 just above the plasmon, is looked for only where the plasmon lies under 5 eV.", "At 633 nm, depending on the polarisation, it reflects 69% across c and 71% along c, a contrast of 2 points.", "Between 0.5 and 5 eV, a small sphere of it in water absorbs with its most prominent peak at 2.51 eV, where its cross-section for each volume is 40 μm² per μm³ and ε is −3.1 + 5.6i for the polarisation that absorbs most. By 5 eV that cross-section has risen further, to 67. The sphere's plasmon needs ε₁ near −3.5 and a small ε₂.", "From 3.59 eV to 4.19 eV, ε₁ is negative for one polarisation and positive for another, and that is the widest of several such stretches. But to count as hyperbolic it has to be larger in size than ε₂ in both, and no such range is 0.05 eV wide. Within that stretch it comes nearest at 4.04 eV, where ε is −2.3 + 12i across c and 0.54 + 11i along c."]}, "run_times": {"this_property": ["r²SCAN single point with independent-particle optics (12 atoms, 320 k-points, 158 bands, k·p interpolation between the k-points): 82 s on 4 vCPUs (AMD EPYC)."]}}